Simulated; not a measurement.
{"formula": "Rb2Si2O5", "space_group": "C2/c", "property": "Raman spectrum", "method": {"name": "harmonic modes at Γ, from force constants, Born charges and Raman tensors by perturbation theory in r²SCAN, with Placzek's formula for a powder's areas at 532 nm and 300 K, off resonance", "program": "The DFT code, with our own scripts for the modes, their symmetries and their areas", "known_error": "In our tests on 40 insulators, half of 110 measured Raman lines were met within 1.4%, and nine in ten within 7%; none of those crystals had an imaginary mode at Γ."}, "notes": ["Strongest means of largest area. Widths aren't calculated, and a narrow line may stand taller.", "A mode whose frequency is imaginary or zero has no Raman strength.", "Only a few kinds of bond are examined in naming a mode's motion, so it may also stretch others.", "A negative frequency is an imaginary one.", "The remaining notes are on the crystal's structure and ground state.", "The gap in r²SCAN is typically 20 to 30% too narrow, by our tests."], "caution": "Some of these results are doubtful; see the notes after them.", "values": {"lines_allowed_by_symmetry": 54, "strongest_line_cm-1": null, "strongest_line_percent_of_area": null, "strongest_line_efficiency_1e-9_per_cm_per_sr": null, "total_efficiency_1e-9_per_cm_per_sr": null, "lines": [{"frequency_cm-1": -36, "symmetry": "Bg", "area_percent_of_strongest": null, "kinetic_energy_and_motion": "O 80%, Rb 16%"}, {"frequency_cm-1": 27, "symmetry": "Ag", "area_percent_of_strongest": null, "kinetic_energy_and_motion": "Rb 54%, O 28%, Si 19%"}, {"frequency_cm-1": 39, "symmetry": "Bg", "area_percent_of_strongest": null, "kinetic_energy_and_motion": "Rb 55%, O 28%, Si 17%"}, {"frequency_cm-1": 50, "symmetry": "Bg", "area_percent_of_strongest": null, "kinetic_energy_and_motion": "Rb 70%, O 24%"}, {"frequency_cm-1": 54, "symmetry": "Ag", "area_percent_of_strongest": null, "kinetic_energy_and_motion": "Rb 72%, O 24%"}, {"frequency_cm-1": 57, "symmetry": "Ag", "area_percent_of_strongest": null, "kinetic_energy_and_motion": "Rb 80%, O 16%"}, {"frequency_cm-1": 60, "symmetry": "Bg", "area_percent_of_strongest": null, "kinetic_energy_and_motion": "Rb 90%"}, {"frequency_cm-1": 66, "symmetry": "Ag", "area_percent_of_strongest": null, "kinetic_energy_and_motion": "Rb 81%"}, {"frequency_cm-1": 81, "symmetry": "Bg", "area_percent_of_strongest": null, "kinetic_energy_and_motion": "Rb 54%, O 35%"}, {"frequency_cm-1": 86, "symmetry": "Ag", "area_percent_of_strongest": null, "kinetic_energy_and_motion": "Rb 56%, O 37%"}, {"frequency_cm-1": 88, "symmetry": "Bg", "area_percent_of_strongest": null, "kinetic_energy_and_motion": "Rb 85%"}, {"frequency_cm-1": 92, "symmetry": "Ag", "area_percent_of_strongest": null, "kinetic_energy_and_motion": "Rb 97%"}, {"frequency_cm-1": 94, "symmetry": "Bg", "area_percent_of_strongest": null, "kinetic_energy_and_motion": "Rb 76%, O 16%"}, {"frequency_cm-1": 100, "symmetry": "Bg", "area_percent_of_strongest": null, "kinetic_energy_and_motion": "Rb 65%, O 32%"}, {"frequency_cm-1": 104, "symmetry": "Ag", "area_percent_of_strongest": null, "kinetic_energy_and_motion": "Rb 58%, O 28%"}, {"frequency_cm-1": 109, "symmetry": "Bg", "area_percent_of_strongest": null, "kinetic_energy_and_motion": "Rb 53%, O 38%"}, {"frequency_cm-1": 109, "symmetry": "Ag", "area_percent_of_strongest": null, "kinetic_energy_and_motion": "Rb 82%, O 17%"}, {"frequency_cm-1": 115, "symmetry": "Bg", "area_percent_of_strongest": null, "kinetic_energy_and_motion": "O 60%, Si 25%"}, {"frequency_cm-1": 126, "symmetry": "Bg", "area_percent_of_strongest": null, "kinetic_energy_and_motion": "O 68%, Si 16%, Rb 15%"}, {"frequency_cm-1": 144, "symmetry": "Ag", "area_percent_of_strongest": null, "kinetic_energy_and_motion": "O 73%, Rb 17%"}, {"frequency_cm-1": 181, "symmetry": "Bg", "area_percent_of_strongest": null, "kinetic_energy_and_motion": "O 87%"}, {"frequency_cm-1": 211, "symmetry": "Ag", "area_percent_of_strongest": null, "kinetic_energy_and_motion": "O 93%"}, {"frequency_cm-1": 211, "symmetry": "Bg", "area_percent_of_strongest": null, "kinetic_energy_and_motion": "O 86%"}, {"frequency_cm-1": 241, "symmetry": "Ag", "area_percent_of_strongest": null, "kinetic_energy_and_motion": "O 92%"}, {"frequency_cm-1": 267, "symmetry": "Ag", "area_percent_of_strongest": null, "kinetic_energy_and_motion": "O 97%"}, {"frequency_cm-1": 293, "symmetry": "Ag", "area_percent_of_strongest": null, "kinetic_energy_and_motion": "O 87%"}, {"frequency_cm-1": 294, "symmetry": "Bg", "area_percent_of_strongest": null, "kinetic_energy_and_motion": "O 83%, Si 17%"}, {"frequency_cm-1": 336, "symmetry": "Ag", "area_percent_of_strongest": null, "kinetic_energy_and_motion": "O 74%, Si 26%"}, {"frequency_cm-1": 348, "symmetry": "Ag", "area_percent_of_strongest": null, "kinetic_energy_and_motion": "O 88%"}, {"frequency_cm-1": 354, "symmetry": "Bg", "area_percent_of_strongest": null, "kinetic_energy_and_motion": "O 65%, Si 35%"}, {"frequency_cm-1": 369, "symmetry": "Bg", "area_percent_of_strongest": null, "kinetic_energy_and_motion": "O 88%"}, {"frequency_cm-1": 385, "symmetry": "Bg", "area_percent_of_strongest": null, "kinetic_energy_and_motion": "O 87%"}, {"frequency_cm-1": 386, "symmetry": "Ag", "area_percent_of_strongest": null, "kinetic_energy_and_motion": "O 65%, Si 35%"}, {"frequency_cm-1": 402, "symmetry": "Bg", "area_percent_of_strongest": null, "kinetic_energy_and_motion": "O 54%, Si 46%"}, {"frequency_cm-1": 437, "symmetry": "Bg", "area_percent_of_strongest": null, "kinetic_energy_and_motion": "O 62%, Si 37%"}, {"frequency_cm-1": 444, "symmetry": "Ag", "area_percent_of_strongest": null, "kinetic_energy_and_motion": "O 81%, Si 19%"}, {"frequency_cm-1": 476, "symmetry": "Ag", "area_percent_of_strongest": null, "kinetic_energy_and_motion": "O 66%, Si 33%"}, {"frequency_cm-1": 504, "symmetry": "Ag", "area_percent_of_strongest": null, "kinetic_energy_and_motion": "O 68%, Si 32%"}, {"frequency_cm-1": 514, "symmetry": "Bg", "area_percent_of_strongest": null, "kinetic_energy_and_motion": "O 76%, Si 23%"}, {"frequency_cm-1": 639, "symmetry": "Bg", "area_percent_of_strongest": null, "kinetic_energy_and_motion": "Si 74%, O 26%"}, {"frequency_cm-1": 653, "symmetry": "Bg", "area_percent_of_strongest": null, "kinetic_energy_and_motion": "Si 59%, O 41%"}, {"frequency_cm-1": 663, "symmetry": "Ag", "area_percent_of_strongest": null, "kinetic_energy_and_motion": "Si 63%, O 37%"}, {"frequency_cm-1": 724, "symmetry": "Ag", "area_percent_of_strongest": null, "kinetic_energy_and_motion": "Si 88%; stretches Si–O"}, {"frequency_cm-1": 747, "symmetry": "Ag", "area_percent_of_strongest": null, "kinetic_energy_and_motion": "Si 81%, O 19%; stretches Si–O"}, {"frequency_cm-1": 965, "symmetry": "Bg", "area_percent_of_strongest": null, "kinetic_energy_and_motion": "O 78%, Si 22%; stretches Si–O"}, {"frequency_cm-1": 988, "symmetry": "Bg", "area_percent_of_strongest": null, "kinetic_energy_and_motion": "O 80%, Si 20%; stretches Si–O"}, {"frequency_cm-1": 1003, "symmetry": "Ag", "area_percent_of_strongest": null, "kinetic_energy_and_motion": "O 80%, Si 20%; stretches Si–O"}, {"frequency_cm-1": 1046, "symmetry": "Bg", "area_percent_of_strongest": null, "kinetic_energy_and_motion": "O 72%, Si 28%; stretches Si–O"}, {"frequency_cm-1": 1048, "symmetry": "Ag", "area_percent_of_strongest": null, "kinetic_energy_and_motion": "O 65%, Si 35%; stretches Si–O"}, {"frequency_cm-1": 1053, "symmetry": "Bg", "area_percent_of_strongest": null, "kinetic_energy_and_motion": "O 73%, Si 27%; stretches Si–O"}, {"frequency_cm-1": 1098, "symmetry": "Ag", "area_percent_of_strongest": null, "kinetic_energy_and_motion": "O 57%, Si 43%; stretches Si–O"}, {"frequency_cm-1": 1121, "symmetry": "Bg", "area_percent_of_strongest": null, "kinetic_energy_and_motion": "O 79%, Si 21%; stretches Si–O"}, {"frequency_cm-1": 1139, "symmetry": "Ag", "area_percent_of_strongest": null, "kinetic_energy_and_motion": "O 79%, Si 21%; stretches Si–O"}, {"frequency_cm-1": 1163, "symmetry": "Bg", "area_percent_of_strongest": null, "kinetic_energy_and_motion": "O 62%, Si 38%; stretches Si–O"}], "optical_modes_by_where_symmetry_allows_them": {"Raman": "26Ag + 28Bg", "infrared": "25Au + 26Bu"}, "mean_electronic_permittivity": 2.35}, "structure": {"cell": {"a": 10.142, "b": 8.417, "c": 14.752, "beta": 89.79}, "sites": [["Rb", "8f", 0.0799, 0.1132, 0.1038], ["Rb", "8f", 0.1512, 0.4004, 0.5727], ["Si", "8f", 0.1142, 0.2056, 0.8191], ["Si", "8f", 0.1394, 0.4122, 0.2941], ["O", "4e", 0, 0.3482, 0.25], ["O", "4e", 0, 0.8632, 0.25], ["O", "8f", 0.0814, 0.1684, 0.9211], ["O", "8f", 0.1307, 0.3943, 0.7959], ["O", "8f", 0.1683, 0.3349, 0.3888], ["O", "8f", 0.2466, 0.3767, 0.2127]], "relaxed_in": "r²SCAN", "starting_structure": "a calculated one from the Materials Project"}, "ground_state": {"method": "r²SCAN", "program": "dft", "energy_above_hull_meV_per_atom": 10, "magnetic_order": "none"}, "notes_on_the_results": {"notes": ["Its lines under 50 cm⁻¹ aren't counted among the strongest, in the shares or in the efficiencies. They lie close to the laser's own line, and their areas go nearly as the inverse square of an unsure frequency. As calculated, and in percent of the strongest line above 50 cm⁻¹, those areas are 20 at 27, under 1 at 39 and 3 at 50 cm⁻¹.", "By the unsettled areas, the line of largest area above 50 cm⁻¹, at 1098 cm⁻¹ and of symmetry Ag, has an efficiency of 26.3 × 10⁻⁹ per cm and steradian, and 30% of the area of all the lines above 50 cm⁻¹. Together, they have 86.2 × 10⁻⁹ per cm and steradian.", "No strongest line or area counts as a value, since the structure is unstable as calculated.", "In the vibration at 1098 cm⁻¹, with the largest move of an atom taken as 0.1 Å, the first-order changes of length include −0.03 to +0.17 Å for Si–O (1.57 to 1.65 Å long, and changing most at 1.57) and −0.09 to 0.00 Å for Rb–O (2.74 to 3.22 Å long, and changing most at 2.74).", "For the three strongest lines above 50 cm⁻¹ by the unsettled areas, the sites with at least 15% of the kinetic energy are: O5 (31%), O3 (26%), Si2 (23%) and Si1 (19%) in the Ag line at 1098 cm⁻¹; Si2 (29%), O5 (22%), O6 (22%) and O4 (15%) in the Ag line at 504 cm⁻¹; O2 (34%) and O4 (25%) in the Ag line at 444 cm⁻¹. An element's sites are numbered in the structure's order.", "An imaginary frequency means that in r²SCAN the crystal would distort along that vibration. Moving the atoms along the vibration at 36i cm⁻¹ would lower the space group to P-1.", "An imaginary mode, Bu at 29i cm⁻¹, isn't Raman-active, and so isn't among the lines.", "Its harmonic spectrum, by frozen waves, has a mode of 36i cm⁻¹ at Γ, so the crystal may distort at 0 K, and all of this is for the undistorted structure.", "The remaining notes are on the crystal's structure and ground state.", "The crystal's relaxation moved far from the starting structure.", "The crystal lies 10 meV per atom above another structure of this formula, one built by analogy with a form of Cs₂Si₂O₅, in space group P2_1/c."]}, "run_times": {"this_property": ["r²SCAN DFPT Γ-point phonons, permittivity and Born charges with their ground state (36 atoms, 16 k-points, further k-points of its own for the field's response): 53 s on 16 vCPUs (AMD EPYC).", "r²SCAN DFPT Raman tensors and χ⁽²⁾ with their ground state (36 atoms, 18 k-points, further k-points of its own for the field's response): 76 s on 16 vCPUs (Intel Xeon).", "Together these used 34 vCPU-minutes."]}}